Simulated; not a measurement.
{"formula": "CuCrHfS4", "space_group": "P2", "property": "magnetic ground state among collinear orders", "method": {"name": "r²SCAN", "program": "dft", "known_error": "On insulators without a U in our tests, it told rightly whether a magnet has a net moment or is an antiferromagnet in 124 of 135, missed measured ordered moments by 0.4 μB on average, and gave an order to 9 of 22 that really have none. Its competing phases and elements may have used any of our builds. Put on one zero, their energies agreed within 0.13 meV per atom in nine of ten, but about one magnetic run in fifty ended in another state."}, "notes": ["The moments are spins alone, and a site's is that within a sphere whose radius is about 0.4 of its atom's shortest bond.", "A label such as Cr1 counts that element's sites, in the structure's order.", "The values with spin–orbit coupling rest on a further run, with no atom moved and the spins started along c. All the others leave it out."], "caution": "Some of these results are doubtful; see the notes after them.", "structure": {"cell": {"a": 5.971, "b": 7.187, "c": 6.088, "beta": 97.26}, "sites": [["Cu", "1a", 0, 0, 0], ["Cu", "1a", 0, 0.4553, 0], ["Cr", "1c", 0.5, 0.3846, 0], ["Cr", "1d", 0.5, 0.1292, 0.5], ["Hf", "1c", 0.5, -0.104, 0], ["Hf", "1d", 0.5, 0.6221, 0.5], ["S", "2e", 0.2571, 0.6276, 0.8135], ["S", "2e", 0.2572, -0.11, 0.3111], ["S", "2e", 0.264, 0.1466, 0.8], ["S", "2e", 0.2699, 0.3726, 0.2981]], "relaxed_in": "r²SCAN", "starting_structure": "a calculated one from the Materials Project"}, "values": {"magnetic_order": "antiferromagnetic", "kind_of_order_is_decided_in_this_method": true, "net_moment_μB_per_formula_unit": 0.0, "site_moments_μB": {"Cr1": [2.72, -2.72], "Cr2": [2.78, -2.78], "S3": [0.03, -0.03], "S4": [0.03, -0.03]}, "with_spin_orbit": {"sizes_of_spin_moments_μB": {"Cr": 2.75}}, "without_it_on_the_same_k_points": {"sizes_of_spin_moments_μB": {"Cr": 2.75}}, "list_of_orders": [{"order": "the ground state's order (spins opposed in none of the Cr1–Cr2 pairs at 3.55 Å, none of the Cr1–Cr1 pairs at 5.97 Å and all of the Cr1–Cr2 pairs at 6.16 Å)", "energy_meV_per_magnetic_atom": -3.4}, {"order": "spins opposed in none of the Cr1–Cr2 pairs at 3.55 Å, all of the Cr1–Cr1 pairs at 5.97 Å and all of the Cr1–Cr2 pairs at 6.16 Å", "energy_meV_per_magnetic_atom": -2.5}, {"order": "parallel spins", "energy_meV_per_magnetic_atom": 0}, {"order": "spins opposed in all of the Cr1–Cr2 pairs at 3.55 Å, none of the Cr1–Cr1 pairs at 5.97 Å and none of the Cr1–Cr2 pairs at 6.16 Å", "energy_meV_per_magnetic_atom": 11.7}]}, "ground_state": {"method": "r²SCAN", "program": "dft", "energy_above_hull_meV_per_atom": 81}, "notes_on_the_results": {"notes": ["By their coarse meshes of k-points, the list's energies can be several meV off.", "The crystal's relaxation moved far from the starting structure.", "The crystal lies 81 meV per atom above another structure of this formula, one from the Materials Project in space group Imma.", "Spins are parallel out to 6.09 Å, and opposed in all of the Cr1–Cr2 pairs at 6.16 Å and in none at 6.61 Å. The spins form (010) layers 1.8 to 5.4 Å apart, two up and two down.", "This is the lowest state found from 13 collinear starts. The list's distances and energies, per Cr, are from rougher runs with fewer k-points, on the structure relaxed from parallel spins. With the full k-points, and relaxed only where that promised a gain, this state lies 3.2 meV per Cr below parallel spins. Relaxing this order promised next to no gain, so its structure is the one to which the parallel start relaxed. The list leaves out further states, from +0.9 up.", "Without a U, the gap in r²SCAN of a compound with moments on an open d shell can be several times too narrow."]}}